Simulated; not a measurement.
{"formula": "Fe2Co3Ir4", "space_group": "C2/m", "property": "Mössbauer parameters", "of": {"nucleus": "193Ir"}, "method": {"name": "r²SCAN", "program": "dft", "known_error": "These runs use the DFT code's usual PAW data, as the ground state did."}, "notes": ["The hyperfine field rests on the calculated magnetic order, leaves out its orbital and dipolar parts, which can be as large, and isn't given as a value. It has hardly been tested at this nucleus, and may be several times off.", "Spin–orbit coupling is left out, which can move the gradients at and beside Ir. In our tests it moved some heavy elements' by next to nothing, and Bi's in Bi₂Se₃ by over half.", "The gradients are those of the magnetic state, whose order, uneven filling of the orbitals or slight distortion can give a site a gradient or an asymmetry that the structure's symmetry forbids.", "Where the asymmetry is near 1, the signs and Vzz's axis say little.", "The remaining notes are on the crystal's structure and ground state.", "r²SCAN puts the magnetic metals Cr, Fe and Co too low in energy beside many of their compounds, so one that has been made can seem unstable, most of all where that element is among its competing phases.", "r²SCAN can give a metal moments that are too large, or that the real one lacks, and can choose the wrong order."], "values": {"sites": {"Ir1": {"isomer_shift_mm_per_s": 0.59, "quadrupole_splitting_mm_per_s": 0.56, "Vzz_1e21_V_per_m2": 3.19, "asymmetry": 0.92, "Vzz_axis": "at 81° to its shortest bond (to Fe)", "contact_hyperfine_field_T": null}, "Ir2": {"isomer_shift_mm_per_s": 0.6, "quadrupole_splitting_mm_per_s": 0.37, "Vzz_1e21_V_per_m2": 2.32, "asymmetry": 0.55, "Vzz_axis": "at 58° to its shortest bond (to Fe)", "contact_hyperfine_field_T": null}}, "mean_isomer_shift_mm_per_s": 0.6}, "structure": {"cell": {"a": 13.604, "b": 2.696, "c": 6.922, "beta": 114.57}, "sites": [["Fe", "4i", 0.3383, 0, 0.0124], ["Co", "2a", 0, 0, 0], ["Co", "4i", 0.1491, 0, 0.6796], ["Ir", "4i", 0.1873, 0, 0.325], ["Ir", "4i", 0.479, 0, 0.6666]], "relaxed_in": "r²SCAN", "starting_structure": "a calculated one from the Alexandria database"}, "ground_state": {"method": "r²SCAN", "program": "dft", "energy_above_hull_meV_per_atom": 95, "magnetic_order": "ferromagnetic"}, "notes_on_the_results": {"notes": ["The parameters are for atoms at rest. Velocities are for the γ ray of 73 keV. The splitting has the sign of eQVzz, for the ground level's tabulated quadrupole moment Q of +751 mb (Stone, IAEA, INDC(NDS)-0833, 2021). A site's number counts its element's sites in the structure's order.", "At Ir1 the calculation gives a contact hyperfine field of −80.6 T, counted as positive along the crystal's net spin moment.", "At Ir2 the calculation gives a contact hyperfine field of −73.8 T, counted as positive along the crystal's net spin moment.", "By Löwdin's projections in the DFT code, Ir1's d orbitals hold 7.99 electrons, and dxy + dx²−y² − (dxz + dyz)/2 − dz² is −0.03, with z along the axis of Vzz; Ir2's d orbitals hold 7.99 electrons, and dxy + dx²−y² − (dxz + dyz)/2 − dz² is +0.07, with z along the axis of Vzz. These counts move charge from anions to cations, so they compare only between sites with like neighbours, and to about 0.03 electron. A positive imbalance makes Vzz more positive, but uneven p orbitals, which aren't counted, often outweigh it.", "The isomer shift is against Ir metal, from the density at the nucleus by a straight line that is fitted to the measured shifts of 7 sites. So few sites make the known error itself unsure, and five of them are complex ions, which we calculated in salts of our own choice."]}, "run_times": {"this_property": ["r²SCAN single point with electric field gradients (9 atoms, 3,600 k-points, spin-polarised): 2.9 min on 16 vCPUs (Intel Xeon).", "r²SCAN single point with electric field gradients on a coarser k-mesh as a check (9 atoms, 1,728 k-points, spin-polarised): 2.7 min on 16 vCPUs (Intel Xeon).", "r²SCAN single point (9 atoms, 864 k-points, spin-polarised): 93 s on 16 vCPUs (AMD EPYC).", "Together these used 1.9 vCPU-hours."]}}